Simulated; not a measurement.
{"formula": "ZnIn2TeS3", "space_group": "P1", "property": "Raman spectrum", "method": {"name": "harmonic modes at Γ, from force constants by displacements in r²SCAN+rVV10, and Born charges and Raman tensors by perturbation theory in r²SCAN, with Placzek's formula for a powder's areas at 532 nm and 300 K, off resonance", "program": "The DFT code, with our own scripts for the modes, their symmetries and their areas", "known_error": "In our tests on 40 insulators, half of 110 measured Raman lines were met within 1.4%, and nine in ten within 7%; the line of largest area was the one that is measured strongest in 8 of 10 crystals (whose spectra we took from memory), and no efficiency was set against a measured one."}, "notes": ["Strongest means of largest area. Widths aren't calculated, and a narrow line may stand taller.", "Only a few kinds of bond are examined in naming a mode's motion, so it may also stretch others.", "Stability away from Γ wasn't calculated.", "The values leave out spin–orbit coupling.", "The remaining notes are on the crystal's structure and ground state.", "The gap in r²SCAN+rVV10 is typically 20 to 30% too narrow, by our tests."], "caution": "Some of these results are doubtful; see the notes after them.", "structure": {"cell": {"a": 5.636, "b": 5.672, "c": 6.837, "alpha": 112.42, "beta": 112.2, "gamma": 91.64}, "sites": [["Zn", "1a", 0, 0, 0], ["In", "1a", 0.5124, 0.4818, 0.9941], ["In", "1a", 0.7378, 0.2176, 0.4791], ["Te", "1a", 0.1402, 0.6466, 0.703], ["S", "1a", 0.3581, 0.3534, 0.2422], ["S", "1a", 0.6344, 0.0946, 0.7533], ["S", "1a", 0.8934, 0.8575, 0.2417]], "relaxed_in": "r²SCAN+rVV10", "starting_structure": "a calculated one from the Open Quantum Materials Database"}, "values": {"lines_allowed_by_symmetry": 18, "strongest_line_cm-1": 163, "strongest_line_percent_of_area": 22, "strongest_line_efficiency_1e-9_per_cm_per_sr": 1900, "total_efficiency_1e-9_per_cm_per_sr": 8600, "lines": [{"frequency_cm-1": 67, "symmetry": "A", "area_percent_of_strongest": 9, "kinetic_energy_and_motion": "In 47%, Te 27%"}, {"frequency_cm-1": 77, "symmetry": "A", "area_percent_of_strongest": 7, "kinetic_energy_and_motion": "In 63%"}, {"frequency_cm-1": 81, "symmetry": "A", "area_percent_of_strongest": 6, "kinetic_energy_and_motion": "In 52%, Zn 22%"}, {"frequency_cm-1": 88, "symmetry": "A", "area_percent_of_strongest": 20, "kinetic_energy_and_motion": "In 33%, Zn 32%, Te 24%"}, {"frequency_cm-1": 108, "symmetry": "A", "area_percent_of_strongest": 22, "kinetic_energy_and_motion": "Zn 42%, S 30%, In 26%"}, {"frequency_cm-1": 119, "symmetry": "A", "area_percent_of_strongest": 40, "kinetic_energy_and_motion": "In 52%, S 32%"}, {"frequency_cm-1": 163, "symmetry": "A", "area_percent_of_strongest": 100, "kinetic_energy_and_motion": "Zn 37%, Te 34%, S 18%"}, {"frequency_cm-1": 170, "symmetry": "A", "area_percent_of_strongest": 95, "kinetic_energy_and_motion": "Te 49%, In 33%"}, {"frequency_cm-1": 179, "symmetry": "A", "area_percent_of_strongest": 20, "kinetic_energy_and_motion": "Te 51%, In 36%"}, {"frequency_cm-1": 210, "symmetry": "A", "area_percent_of_strongest": 32, "kinetic_energy_and_motion": "S 66%, In 19%"}, {"frequency_cm-1": 231, "symmetry": "A", "area_percent_of_strongest": 21, "kinetic_energy_and_motion": "S 57%, Zn 24%, In 18%"}, {"frequency_cm-1": 240, "symmetry": "A", "area_percent_of_strongest": 18, "kinetic_energy_and_motion": "S 54%, Zn 26%, In 19%"}, {"frequency_cm-1": 278, "symmetry": "A", "area_percent_of_strongest": 4, "kinetic_energy_and_motion": "S 78%, In 15%; stretches In–S and Zn–S"}, {"frequency_cm-1": 291, "symmetry": "A", "area_percent_of_strongest": 22, "kinetic_energy_and_motion": "S 88%; stretches In–S"}, {"frequency_cm-1": 300, "symmetry": "A", "area_percent_of_strongest": 9, "kinetic_energy_and_motion": "S 89%; stretches In–S"}, {"frequency_cm-1": 307, "symmetry": "A", "area_percent_of_strongest": 13, "kinetic_energy_and_motion": "S 89%; stretches In–S"}, {"frequency_cm-1": 314, "symmetry": "A", "area_percent_of_strongest": 12, "kinetic_energy_and_motion": "S 88%; stretches In–S"}, {"frequency_cm-1": 316, "symmetry": "A", "area_percent_of_strongest": 5, "kinetic_energy_and_motion": "S 92%; stretches In–S"}], "optical_modes_by_where_symmetry_allows_them": {"Raman and infrared": "18A"}, "mean_electronic_permittivity": 6.42}, "ground_state": {"method": "r²SCAN+rVV10", "program": "dft", "energy_above_hull_meV_per_atom": 46, "magnetic_order": "none"}, "notes_on_the_results": {"notes": ["The line at 170 cm⁻¹ is 95% as strong as the strongest, so a small error could make them change places.", "In the vibration at 163 cm⁻¹, with the largest move of an atom taken as 0.1 Å, the first-order changes of length include −0.01 to +0.02 Å for Zn–S (2.34 to 2.35 Å long), −0.02 to 0.00 Å for In–S (2.48 to 2.50 Å long, and changing most at 2.48), −0.15 Å for Zn–Te (2.64 Å long) and −0.07 to +0.03 Å for In–Te (2.76 Å long).", "For the three strongest lines, the sites with at least 15% of the kinetic energy are: Zn (37%) and Te (34%) in the A line at 163 cm⁻¹; Te (49%) and In1 (18%) in the A line at 170 cm⁻¹; In2 (42%) and S2 (24%) in the A line at 119 cm⁻¹. An element's sites are numbered in the structure's order.", "With a least direct gap of only 1.52 eV in r²SCAN+rVV10, the Raman strengths are rough, and in our test a gap of 1.2 eV gave ZnO the wrong strongest line. They grow fast as a gap narrows, so any error in the gap shows in them, and a laser of 2.33 eV that is near the real gap, or above it, gives other strengths, by resonance.", "Polar modes are given at their transverse frequencies, with only the Raman area that is scattered within about 15 cm⁻¹ of those. Their longitudinal and oblique waves scatter at other frequencies, up to 340 cm⁻¹, and are left out of the lines, the total and the shares."]}, "run_times": {"this_property": ["r²SCAN+rVV10 finite-difference Γ-point phonons with their ground state (7 atoms, 96 k-points): 99 s on 16 vCPUs (AMD EPYC).", "r²SCAN DFPT permittivity and Born charges with their ground state (7 atoms, 96 k-points, 294-point k-mesh for the density and further k-points of its own for the field's response): 72 s on 16 vCPUs (AMD EPYC).", "r²SCAN DFPT Raman tensors and χ⁽²⁾ with their ground state (7 atoms, 4×4×4 k-mesh, 504-point k-mesh for the density and further k-points of its own for the field's response): 5.0 min on 16 vCPUs (AMD EPYC).", "Together these used 2.1 vCPU-hours."]}}